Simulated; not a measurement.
{"formula": "MgPt2B", "space_group": "P6_222", "property": "optical response and colour of a metal", "method": {"name": "r²SCAN", "program": "dft", "known_error": "In our tests on 21 metals, its reflectance near 633 nm missed the measured one by 4 percentage points in the median, but by 19 to 28 in copper, TiN and AuAl₂, and in an earlier test by 38 in VN."}, "notes": ["The spectrum is that of independent particles, without local fields or spin–orbit coupling. The free electrons' damping isn't calculated, but taken as 0.1 eV. The transitions between bands are smeared by 0.1 eV, and their lifetimes, which would smooth peaks and dips, are left out.", "A reflectance is a flat surface's at normal incidence, and the colour is that of its mirror reflection in daylight. They and ε are means over polarisations. The film is free-standing and has that mean ε, and the sunlight is AM1.5G. The sphere is far smaller than the wavelength, and a value for a range is a mean over photon energy.", "The lowest plasmon is taken as the first energy at which ε₁ rises through zero with an ε₂ under 2, or under 5 if that zero is sharp. The strongest peak of energy loss can lie far higher. Over 8 eV ε₁ often grazes zero, so the plasmon can be many eV wide, and another zero could have counted. Its energy hasn't been tested against measurement."], "structure": {"cell": {"a": 5.221, "c": 7.573}, "sites": [["Mg", "3c", 0.5, 0, 0], ["Pt", "6i", 0.1477, 0.2954, 0], ["B", "3d", 0.5, 0, 0.5]], "relaxed_in": "r²SCAN", "starting_structure": "a calculated one, made by putting other elements into a structure from the Materials Project or the Crystallography Open Database and relaxing it with the learned potential PET-OMat"}, "values": {"unscreened_plasma_energy_of_free_electrons_eV": 4.6, "polarisation_of_plasmon_and_onset": "none, as they are those of the mean ε", "lowest_plasmon_eV": 16.24, "interband_onset_eV": null, "reflectance_percent": {"450 nm": 48, "550 nm": 47, "633 nm": 55, "650 nm": 57}, "permittivity_at_633_nm": {"ε1": -4.3, "ε2": 14}, "interband_ε2": {"0.5 eV": 79, "0.75 eV": 34, "1 eV": 17, "1.25 eV": 20, "1.5 eV": 21, "2 eV": 13, "3 eV": 11, "5 eV": 7.0}, "plasmonic_quality_−ε1/ε2_at_633_nm": 0.31, "colour_CIELAB": {"L*": 75, "a*": 4, "b*": 0, "C*": 4}, "sunlight_absorbed_by_an_opaque_piece_percent": 41, "daylight_through_a_10_nm_film_percent": 34, "width_of_hyperbolic_range_eV": 0.0, "absorption_of_a_small_sphere_in_water_um2_per_um3": {"400 to 700 nm": 20, "700 to 1350 nm": 6.5}, "mean_interband_ε2_from_800_to_2500_nm": 30}, "ground_state": {"method": "r²SCAN", "program": "dft", "energy_above_hull_meV_per_atom": 52, "magnetic_order": "none"}, "notes_on_the_results": {"notes": ["The free electrons' plasma energy is 4.60 eV (4.6 across c and 4.7 along c). The mean ε₁ first rises through zero at 2.38 eV, but with an ε₂ of 12 that is too damped to count as a plasmon. The lowest zero that is sharp, or has little loss, is the plasmon at 16.24 eV.", "The mean ε₂ of the transitions between bands is already over 1 at 0.3 eV, the lowest energy that is looked at, so no onset is given. A clear window, in which it stays under 1 just above the plasmon, is looked for only where the plasmon lies under 5 eV.", "At 633 nm, depending on the polarisation, it reflects 56% across c and 51% along c, a contrast of 6 points by the unrounded values.", "The absorption of a small sphere of it in water has no strong, clear peak between 0.5 and 5 eV, but rises to 60 μm² per μm³ by 5 eV. The sphere's plasmon needs ε₁ near −3.5 and a small ε₂.", "From 4.53 eV to 8 eV, the highest that is looked at, ε₁ is negative for one polarisation and positive for another, and that is the widest of several such stretches. But to count as hyperbolic it has to be larger in size than ε₂ in both, and no such range is 0.05 eV wide. Within that stretch it comes nearest at 7.45 eV, where ε is 0.90 + 4.5i across c and −0.81 + 4.0i along c."]}, "run_times": {"this_property": ["r²SCAN single point with independent-particle optics (12 atoms, 486 k-points, 160 bands, k·p interpolation between the k-points): 2.0 min on 4 vCPUs (AMD EPYC)."]}}